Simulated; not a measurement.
{"formula": "CuTeF6", "space_group": "P-1", "property": "dielectric response", "method": {"name": "r²SCAN finite displacements for the vibrations and the Born charges, by forces and Berry phases, and HSE06 perturbation theory for the electronic permittivity, at 0 K, in its magnetic order", "program": "dft", "known_error": "In our tests of this method on magnetic insulators in which HSE06 gave a value, most of them with a U, the electronic permittivity was typically 5% from the measured one (12 crystals, whose mean errors reached 10%), and the static one typically 7% (15, many measured at room temperature, whose mean errors reached 21%)."}, "notes": ["Perturbation theory here doesn't take r²SCAN with spin, so the electronic permittivity is HSE06's, on the same structure.", "The indices and the reflectance, at normal incidence, hold well below the gap and above the vibrations, and the polarisability is by Clausius and Mossotti's relation. A single permittivity is a mean over directions, and the single index and the reflectance follow from the mean electronic permittivity. The principal indices are listed lowest first, and the birefringence is their spread.", "Tensors have x along a and y in the plane of a and b, and a Born tensor is that of the atom at its site's listed position, with a row for each direction of the field. An element's sites are numbered in the structure's order.", "The listed frequencies are harmonic, at Γ and transverse, with each degenerate set given once. Stability away from Γ wasn't calculated.", "The values leave out spin–orbit coupling.", "The remaining notes are on the crystal's structure and ground state.", "r²SCAN can choose the wrong magnetic order, or give one to a crystal that really has none."], "caution": "Some of these results are doubtful; see the notes after them.", "values": {"static_permittivity": 13.1, "electronic_permittivity": 2.8, "ionic_permittivity": 10.3, "refractive_index": 1.67, "principal_refractive_indices": [1.604, 1.695, 1.718], "birefringence": 0.115, "reflectance_below_the_gap": 0.063, "electronic_polarisability_Å3_per_formula_unit": 10.3, "static_permittivity_tensor": [[12.5, -1.9, -1.7], [-1.9, 12.7, 2.6], [-1.7, 2.6, 14.2]], "electronic_permittivity_tensor": [[2.87, 0.01, 0.01], [0.01, 2.65, 0.16], [0.01, 0.16, 2.87]], "born_charges_e": [{"site": "Cu", "mean": 2.65, "tensor": [[2.77, 1.07, 0.14], [-0.56, 2.24, 0.33], [-0.41, 0.26, 2.94]]}, {"site": "Te", "mean": 5.24, "tensor": [[5.28, -0.23, -0.03], [0.45, 5.08, 0.13], [-0.1, 0.15, 5.37]]}, {"site": "F1", "mean": -1.43, "tensor": [[-1.94, -0.81, -1.41], [-0.54, -0.82, -0.51], [-1.25, -0.58, -1.54]]}, {"site": "F2", "mean": -1.39, "tensor": [[-1.62, 0.7, 1.19], [0.91, -1.05, -0.8], [1.21, -0.65, -1.5]]}, {"site": "F3", "mean": -1.12, "tensor": [[-0.46, -0.31, 0.16], [-0.31, -1.79, 1.08], [0.29, 1.02, -1.11]]}], "infrared_active_frequencies_cm-1": [35, 88, 118, 147, 158, 173, 184, 279, 282, 333, 345, 353], "permittivity_that_each_adds": [2.45, 0.63, 0.39, 0.04, 1.08, 0.07, 0.17, 1.12, 1.47, 0.8, 0.93, 1.17], "other_optical_frequencies_cm-1": [92, 111, 176, 211, 223, 235, 320, 410, 512], "highest_polar_longitudinal_frequency_cm-1": 580}, "structure": {"cell": {"a": 5.202, "b": 5.234, "c": 5.588, "alpha": 62.85, "beta": 89.7, "gamma": 62.15}, "sites": [["Cu", "1a", 0, 0, 0], ["Te", "1f", 0.5, 0, 0.5], ["F", "2i", 0.1235, 0.1198, 0.2403], ["F", "2i", 0.2348, 0.1316, 0.7548], ["F", "2i", 0.3947, 0.4843, 0.2587]], "relaxed_in": "r²SCAN", "starting_structure": "a calculated one from the Alexandria database"}, "ground_state": {"method": "r²SCAN", "program": "dft", "energy_above_hull_meV_per_atom": 119, "magnetic_order": "antiferromagnetic"}, "notes_on_the_results": {"notes": ["Of the 10.3 that the ions add to the mean permittivity, 2.45 comes from the vibration at 35 cm⁻¹ (kinetic energy 94% F), 1.47 from that at 282 cm⁻¹ (58% F and 36% Te) and 1.17 from that at 353 cm⁻¹ (64% F, 22% Te and 14% Cu). The polar vibrations' mean frequency, weighted by what each adds and taken over inverse squares, is 69 cm⁻¹.", "The lowest optical vibration's kinetic energy is 94% F, and the highest one's 100% F.", "Where the gap without exact exchange is narrow or closed, as it is here, HSE06's electronic permittivity can be far off.", "The structure's symmetry forbids piezoelectricity.", "For comparison, the crystal was relaxed again and calculated wholly in PBEsol, with a U of 7 eV on Cu. Its volume there is 3.6% larger. Its gap on the k-mesh is then 1.16 eV. That gives a mean electronic permittivity of 3.46 and a static one of 10.3, with the lowest vibration at 80 cm⁻¹. That relaxation, and any run in PBEsol with phonons or Berry phases, count in this record's times, but not in its values.", "The remaining notes are on the crystal's structure and ground state.", "The crystal's relaxation began in space group R-3 with 8 atoms in the primitive cell, and didn't keep that symmetry.", "Without a U, the gap in r²SCAN of a compound with moments on an open d shell can be several times too narrow."]}, "run_times": {"this_property": ["r²SCAN finite-difference Γ-point phonons with their ground state, 2 runs (16 atoms, spin-polarised): 11 min (168 k-points) and 21 min (672 k-points) on 16 vCPUs.", "r²SCAN single point with Berry-phase polarisation, 25 runs (16 atoms, 245 k-points, spin-polarised): 23 to 90 s each on 16 vCPUs, summing to 25 min.", "HSE06 single point (16 atoms, 36 k-points, spin-polarised): 20 s on 16 vCPUs (AMD EPYC).", "HSE06 DFPT permittivity and Born charges with their ground state (16 atoms, 36 k-points, further k-points of its own for the field's response, spin-polarised): 9.7 min on 32 vCPUs (Intel Xeon).", "PBEsol+U single point, 4 runs (16 atoms, spin-polarised): from 6 s (24 k-points, light settings) to 17 s (48 k-points) on 4 vCPUs (AMD EPYC), summing to 42 s.", "PBEsol+U single point (16 atoms, 168 k-points, spin-polarised): 15 s on 16 vCPUs (AMD EPYC).", "PBEsol+U search for the lowest filling of the orbitals, 2 runs (16 atoms, 12 k-points, spin-polarised, light settings): 4 to 29 s each on 4 vCPUs (AMD EPYC).", "PBEsol+U relaxation (16 atoms, 48 k-points, spin-polarised, 7 steps): 14 s on 16 vCPUs (AMD EPYC).", "PBEsol+U single point with band energies, 3 runs (16 atoms, 168 k-points, spin-polarised): from 16 s (bands at 44 k-points) to 30 s (bands at 146 k-points) on 16 vCPUs (AMD EPYC), summing to 64 s.", "PBEsol+U DFPT Γ-point phonons, permittivity and Born charges with their ground state (16 atoms, 96 k-points, further k-points of its own for the field's response, spin-polarised): 2.1 min on 16 vCPUs (AMD EPYC).", "Together these used 21 vCPU-hours."]}}